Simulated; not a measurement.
{"formula": "Ca3Mn2O7", "space_group": "I4/mmm", "property": "magnetic ordering temperature, exchange couplings and magnons", "method": {"name": "r²SCAN linear response, with a classical Monte Carlo", "program": "The DFT code and UppASD 6.0.2"}, "notes": ["The spins are turned slightly, with all the electrons free to relax, and the energy is mapped on E = −Σ J e·e over pairs of unit vectors, so a positive J favours parallel spins.", "The response leaves out the U with which the crystal was relaxed.", "The Curie–Weiss temperature is much rougher than an ordering temperature, and can have the wrong sign where couplings compete.", "A coupling's neighbours are the number of such pairs that an atom of its first site has, on average.", "With the same couplings, quantum spins S would have mean-field and Curie–Weiss temperatures (S + 1)/S times as large as these classical ones.", "The remaining notes are on the crystal's structure and ground state.", "A real form can lie above another if it is made at high pressure or temperature. DFT can also misrank two forms, as r²SCAN puts rutile above anatase, and hcp Co above bcc.", "In our tests on oxides, the gap in r²SCAN with a U missed measured ones by 0.5 eV on average, and was about as often too wide as too narrow.", "r²SCAN+U can choose the wrong magnetic order, or give one to a crystal that really has none."], "caution": "Some of these results are doubtful; see the notes after them.", "structure": {"cell": {"a": 3.713, "c": 19.227}, "sites": [["Ca", "2a", 0, 0, 0], ["Ca", "4e", 0, 0, 0.1844], ["Mn", "4e", 0, 0, 0.4007], ["O", "2b", 0, 0, 0.5], ["O", "4e", 0, 0, 0.3028], ["O", "8g", 0, 0.5, 0.098]], "relaxed_in": "r²SCAN+U (U = 1.7 eV on Mn)", "starting_structure": "a calculated one from the Materials Project"}, "values": {"neel_temperature_K": 110, "mean_field_temperature_K": 246, "curie_weiss_temperature_K": -365, "model_keeps_the_order": true, "magnon_bandwidth_meV": 41, "fastest_magnon_speed_km_per_s": 15, "mean_spins_with_what_they_induce_μB": {"Mn": 2.94}, "chief_couplings": [{"pair": "Mn–Mn", "distance_Å": 3.71, "neighbours": 4, "spins": "opposed", "J_meV": -17.3}, {"pair": "Mn–Mn", "distance_Å": 3.82, "neighbours": 1, "spins": "opposed", "J_meV": -9.8}, {"pair": "Mn–Mn", "distance_Å": 5.25, "neighbours": 4, "spins": "parallel", "J_meV": -1.5}, {"pair": "Mn–Mn", "distance_Å": 5.33, "neighbours": 4, "spins": "parallel", "J_meV": -1.7}, {"pair": "Mn–Mn", "distance_Å": 7.43, "neighbours": 4, "spins": "parallel", "J_meV": -0.6}, {"pair": "Mn–Mn", "distance_Å": 8.25, "neighbours": 8, "spins": "half opposed", "J_meV": -0.01}]}, "measured": ["Measured on Ca3Mn2O7 (Ruddlesden-Popper, Cmc21): Néel temperature 115 K (approximate, onset of magnetic reflections, neutron diffraction).", "Measured on Ca3Mn2O7 (Cmc21): Néel temperature 120 K."], "ground_state": {"method": "r²SCAN+U", "program": "dft", "energy_above_hull_meV_per_atom": 24, "magnetic_order": "antiferromagnetic"}, "notes_on_the_results": {"notes": ["In this calculation it is an insulator.", "All of one atom's couplings add up to: Mn +63.6 meV. In such a sum each counts as positive where it favours this order. The model fades them out between 7 and 14 Å, and each sum is of the faded ones, though the chief couplings are given whole. In the model, parallel spins lie 79 meV per spin above this order, with the structure held.", "In the model this order is stable against every small turn, so no spiral, canting or other order lies lower.", "In one direction its order has next to no stiffness, since its layers or chains are hardly coupled or since couplings cancel, and a lone layer or chain of such spins never quite orders. So the Monte Carlo's figure is only an estimate: the temperature at which the order spreads across the finite sample that was simulated, or across one of its layers. Whether and where the real crystal orders would depend on its anisotropy and on quantum fluctuations, which are left out.", "The magnons are from linear spin-wave theory without anisotropy. The long waves' speed in the slowest direction couldn't be settled.", "The response is on a k-mesh of 72 points, with a smearing of 0.05 eV.", "For Cr, Mn, Fe and Ni, r²SCAN's couplings are usually too strong (judging by Alaei et al., arXiv:2504.15764). Classical spins order too low, which partly hides that in the temperature.", "The remaining notes are on the crystal's structure and ground state.", "Another structure of this formula, a measured one (COD 2012432) in space group Cmc2_1, lies 18 meV per atom below the crystal."]}, "run_times": {"this_property": ["r²SCAN single point (24 atoms, 75 k-points, spin-polarised, light settings): 7 s on 16 vCPUs (AMD EPYC).", "r²SCAN single point with exchange couplings (24 atoms, 72 k-points, spin-polarised): 6.0 min on 16 vCPUs (Intel Xeon).", "UppASD, classical Heisenberg Monte Carlo temperature scan with the model's ground state and spin waves (4 spins and 346 couplings per cell, supercells of some thousands of spins): 5.9 min on 2 vCPUs (AMD EPYC).", "Together these used 1.8 vCPU-hours."]}}